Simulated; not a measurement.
{"formula": "BaCu(CO3)2", "space_group": "P-1", "property": "phonon spectrum", "method": {"name": "harmonic phonons by finite displacements in r²SCAN", "program": "Our DFT code for the forces and phonopy 4.13 for the dynamical matrices, with our own scripts for the force constants, their interpolation and the sums", "known_error": "In our tests of r²SCAN, 11 of 136 crystals with a measured structure had an imaginary mode, and in 7 crystals whose lowest mode was at 20i to 73i cm⁻¹, VASP's lay within 9 cm⁻¹ of it. Those tests had phonopy's usual interpolation, and not this one, which hasn't been tested against measurement. It's least sure for the softest sound waves, which it can make too stiff or too soft, above all in layers, chains or molecules."}, "notes": ["The force constants are from frozen waves at 8 distinct wavevectors, on a superlattice that is at least 9 Å across.", "The LO–TO splitting is from Born charges and ε∞ found by perturbation theory in our DFT code with PBEsol+U, on the crystal as relaxed in PBEsol+U, with a U of 7 eV on Cu, so the longitudinal modes and the highest frequency are less sure than the rest.", "The optical frequencies at Γ are without the shift of the longitudinal modes.", "The zone's boundary is listed only where a wave doubles the cell.", "A negative frequency is an imaginary one.", "Wavevectors q are in the reciprocal axes of the conventional cell.", "The remaining notes are on the crystal's structure and ground state.", "r²SCAN can choose the wrong magnetic order, or give one to a crystal that really has none."], "caution": "Some of these results are doubtful; see the notes after them.", "values": {"has_imaginary_modes": true, "most_imaginary_frequency_cm-1": -15, "most_imaginary_at": "q = (0, 1/2, 1/2)", "highest_frequency_cm-1": 1606, "optical_frequencies_at_gamma_cm-1": [67, 105, 106, 124, 129, 168, 170, 171, 194, 209, 251, 313, 385, 397, 399, 696, 702, 709, 720, 850, 854, 1077, 1077, 1309, 1313, 1495, 1543], "highest_longitudinal_frequency_at_gamma_cm-1": 1601, "frequencies_at_zone_boundary_cm-1": {"q = (0, 1/2, 1/2)": [-15, 39, 58, 84, 102, 105, 130, 155, 179, 179, 182, 206, 218, 258, 299, 387, 392, 416, 693, 703, 713, 721, 851, 854, 1076, 1077, 1305, 1320, 1518, 1606], "q = (0, 0, 1/2)": [25, 42, 68, 87, 88, 114, 123, 141, 163, 177, 181, 199, 206, 266, 286, 387, 398, 431, 693, 705, 708, 722, 856, 858, 1077, 1078, 1301, 1322, 1515, 1532], "q = (1/2, 0, 1/2)": [41, 66, 84, 98, 109, 114, 136, 147, 156, 158, 193, 222, 236, 272, 326, 385, 388, 399, 688, 695, 715, 718, 850, 856, 1070, 1075, 1332, 1416, 1519, 1527], "q = (1/2, 0, 0)": [43, 78, 82, 93, 105, 119, 130, 148, 162, 162, 199, 218, 233, 275, 306, 364, 397, 421, 685, 700, 711, 721, 850, 854, 1071, 1074, 1333, 1410, 1520, 1530], "q = (0, 1/2, 0)": [55, 56, 72, 77, 105, 106, 109, 155, 167, 182, 183, 204, 219, 256, 307, 390, 393, 404, 693, 703, 708, 727, 852, 852, 1076, 1078, 1311, 1313, 1570, 1581], "q = (1/2, 1/2, 0)": [59, 76, 85, 88, 108, 123, 126, 139, 165, 166, 208, 235, 236, 271, 311, 364, 392, 416, 686, 693, 719, 722, 852, 852, 1070, 1074, 1328, 1408, 1520, 1541], "q = (1/2, 1/2, 1/2)": [73, 78, 78, 99, 109, 116, 133, 149, 150, 159, 212, 216, 230, 280, 313, 381, 388, 404, 685, 695, 714, 728, 850, 855, 1069, 1074, 1339, 1403, 1525, 1537]}, "dispersion_cm-1": {"(ζ, 0, 0)": {"ζ = 0": [0, 0, 0, 71, 105, 106, 124, 136, 168, 170, 179, 197, 209, 257, 313, 397, 399, 427, 696, 702, 709, 720, 851, 854, 1077, 1080, 1313, 1378, 1533, 1543], "ζ = 1/4*": [30, 49, 64, 93, 111, 120, 126, 142, 157, 168, 189, 198, 242, 253, 308, 383, 398, 422, 693, 700, 710, 719, 850, 855, 1073, 1077, 1323, 1395, 1530, 1533], "ζ = 1/2": [43, 78, 82, 93, 105, 119, 130, 148, 162, 162, 199, 218, 233, 275, 306, 364, 397, 421, 685, 700, 711, 721, 850, 854, 1071, 1074, 1333, 1410, 1520, 1530]}, "(0, ζ, 0)": {"ζ = 0": [0, 0, 0, 68, 106, 106, 127, 136, 168, 170, 183, 209, 222, 257, 313, 389, 397, 401, 696, 701, 709, 723, 851, 854, 1077, 1079, 1310, 1313, 1543, 1590], "ζ = 1/4*": [32, 38, 58, 67, 102, 118, 124, 138, 173, 174, 182, 207, 220, 256, 310, 389, 394, 403, 693, 702, 709, 725, 851, 853, 1076, 1079, 1311, 1312, 1553, 1589], "ζ = 1/2": [55, 56, 72, 77, 105, 106, 109, 155, 167, 182, 183, 204, 219, 256, 307, 390, 393, 404, 693, 703, 708, 727, 852, 852, 1076, 1078, 1311, 1313, 1570, 1581]}, "(0, 0, ζ)": {"ζ = 0": [0, 0, 0, 69, 106, 121, 126, 142, 168, 170, 182, 197, 209, 257, 313, 385, 397, 425, 696, 702, 709, 720, 854, 860, 1077, 1078, 1309, 1313, 1507, 1543], "ζ = 1/4*": [20, 33, 51, 69, 97, 120, 128, 139, 166, 172, 182, 198, 208, 260, 300, 388, 396, 428, 694, 703, 708, 721, 855, 859, 1077, 1078, 1303, 1319, 1510, 1538], "ζ = 1/2": [25, 42, 68, 87, 88, 114, 123, 141, 163, 177, 181, 199, 206, 266, 286, 387, 398, 431, 693, 705, 708, 722, 856, 858, 1077, 1078, 1301, 1322, 1515, 1532]}}, "density_of_states": {"bin_width_cm-1": 100, "percent_of_modes": [14, 22, 11, 9, 4, 0, 6, 8, 7, 0, 7, 0, 0, 6, 1, 7, 0], "percent_imaginary": "<0.1"}, "mean_frequency_cm-1": null, "zero_point_energy_meV_per_atom": null, "vibrational_entropy_J_per_K_mol_atoms": null, "isochoric_heat_capacity_J_per_K_mol_atoms": null}, "structure": {"cell": {"a": 4.684, "b": 5.237, "c": 6.278, "alpha": 73.63, "beta": 69.98, "gamma": 67.86}, "sites": [["Ba", "1a", 0, 0, 0], ["Cu", "1h", 0.5, 0.5, 0.5], ["C", "2i", 0.1693, 0.3441, 0.2709], ["O", "2i", 0.1197, 0.5882, 0.7519], ["O", "2i", 0.2436, 0.5428, 0.3023], ["O", "2i", 0.3626, 0.1037, 0.247]], "relaxed_in": "r²SCAN", "starting_structure": "a calculated one from the Alexandria database"}, "ground_state": {"method": "r²SCAN", "program": "our DFT code", "energy_above_hull_meV_per_atom": 17, "magnetic_order": "antiferromagnetic"}, "notes_on_the_results": {"notes": ["For the interpolation, each force constant, apart from the dipoles' part, which is summed by Ewald's method, is shared among its pair's periodic images, with weights that fall as the seventh power of their distance, and the shares are then adjusted to meet Born and Huang's conditions of rotational invariance and zero stress. That leaves the modes at the superlattice's own wavevectors as they were calculated.", "There are imaginary modes at 1 of the 8 wavevectors that were calculated. The lowest calculated mode is 15i cm⁻¹ at q = (0, 1/2, 1/2). It has 52% of its kinetic energy on Ba, 22% on Cu and 21% on O. So the crystal would probably distort at 0 K, unless zero-point motion prevents it. Heat can make such a structure stable, which harmonic phonons can't show.", "The sums over the modes don't count as values, since they need every mode to be real. With every imaginary mode taken as a real one of the same size, the sums over the zone give a mean frequency of 531 cm⁻¹, a zero-point energy of 98.8 meV per atom, and at 298 K an entropy of 20.3 and a heat capacity of 15.9 J/(K·mol of atoms). The lowest gap in the spectrum runs from 326 to 363 cm⁻¹.", "The forces are those of its calculated antiferromagnetic order at 0 K.", "The dispersion's lines are in the reciprocal axes of the conventional cell, and run from Γ up to the wave that doubles the primitive cell. A point with * is interpolated, which is least sure for the lowest branches, and can make a real mode imaginary, or an imaginary one real. At ζ = 0 the longitudinal modes have their shift for that direction. On a superlattice under 10 Å across, a low mode with * can be off by half or more, as one was in our test of HfVGe.", "The remaining notes are on the crystal's structure and ground state.", "The crystal's relaxation began in space group R-3 with 10 atoms in the primitive cell, and didn't keep that symmetry.", "Without a U, the gap in r²SCAN of a compound with moments on an open d shell can be several times too narrow."]}, "run_times": {"this_property": ["Our DFT code, r²SCAN single point, 151 runs (spin-polarised): from 13 s (20 atoms, 128 k-points) to 3.3 min (40 atoms, 4×4×4 k-mesh) on 16 vCPUs, summing to 2.5 h.", "Our DFT code, PBEsol+U single point, 4 runs (20 atoms, spin-polarised): from 8 s (24 k-points, light settings) to 22 s (45 k-points) on 4 vCPUs (Intel Xeon), summing to 52 s.", "Our DFT code, PBEsol+U single point (20 atoms, 160 k-points, spin-polarised): 9 s on 16 vCPUs (AMD EPYC).", "Our DFT code, PBEsol+U search for the lowest filling of the orbitals, 2 runs (20 atoms, 12 k-points, spin-polarised, light settings): 8 to 20 s each on 4 vCPUs (Intel Xeon).", "Our DFT code, PBEsol+U relaxation (20 atoms, 45 k-points, spin-polarised, 10 steps): 15 s on 16 vCPUs (AMD EPYC).", "Our DFT code, PBEsol+U single point with band energies, 2 runs (20 atoms, 160 k-points, spin-polarised): 13 s (bands at 156 k-points) and 27 s (bands at 52 k-points) on 16 vCPUs.", "Our DFT code, PBEsol+U DFPT permittivity and Born charges with their ground state (20 atoms, 72 k-points, further k-points of its own for the field's response, spin-polarised): 1.7 min on 16 vCPUs (Intel Xeon).", "phonopy, phonon spectrum and thermal properties from given force constants (10 atoms): 4 s on 4 vCPUs (AMD EPYC).", "phonopy, phonon spectrum and thermal properties from given force constants (10 atoms): 28 s on 1 vCPU (Intel Xeon).", "phonopy, phonon density of states from given force constants (10 atoms): 11 s on 1 vCPU (Intel Xeon).", "phonopy, phonon dispersion from given force constants (10 atoms): 1 s on 1 vCPU (Intel Xeon).", "Together these used 41 vCPU-hours."]}}